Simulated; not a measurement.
{"formula": "C6H16CdN2O11", "space_group": "C2/c", "property": "effective masses", "method": {"name": "r²SCAN+rVV10 without spin–orbit coupling or phonons, as the bare bands' conductivity masses, averaged over each edge's carriers at 300 K", "program": "The DFT code and BoltzTraP2 26.3.1"}, "notes": ["A carrier's mass is the harmonic mean over directions.", "The distance to the next band is the least at one k-point, among the states within 0.1 eV of the edge.", "A density-of-states mass gives the effective density of states at 300 K, and can lie under the conductivity mass where a band isn't parabolic.", "Values are capped at 50 mₑ. A heavier mass is only rough, and the interpolation's noise can make it far too light.", "Coordinates of k are in the reciprocal axes of the conventional cell.", "The remaining notes are on the crystal's structure and ground state.", "The gap in r²SCAN+rVV10 is typically 20 to 30% too narrow, by our tests."], "caution": "Some of these results are doubtful; see the notes after them.", "values": {"electron_mass_mₑ": 8.5, "electron_masses_by_direction_mₑ": {"along b": 4.3, "along a": 8.4, "normal to the ab plane": "over 50"}, "electron_density_of_states_mass_mₑ": 7.7, "effective_density_of_conduction_states_at_300_K_per_cm3": 5.3e+20, "conduction_bottom_at": "zone-boundary point k = (0.5, 0.5, −0.5)", "distance_to_the_next_conduction_band_eV": 0.0, "hole_mass_mₑ": 26, "hole_masses_by_direction_mₑ": {"along a": 10, "along b": "over 50", "normal to the ab plane": "over 50"}, "hole_density_of_states_mass_mₑ": 21, "effective_density_of_valence_states_at_300_K_per_cm3": 2.4e+21, "valence_top_at": "near k = (0.43, 0.07, −0.52)", "distance_to_the_next_valence_band_eV": 0.0}, "structure": {"cell": {"a": 6.875, "b": 7.855, "c": 22.905, "beta": 94.4}, "sites": [["N", "8f", 0.1652, 0.1065, 0.4438], ["H", "8f", 0.0207, 0.1157, 0.4501], ["H", "8f", 0.0803, 0.0487, 0.2268], ["H", "8f", 0.0988, 0.0729, 0.8795], ["H", "8f", 0.1415, 0.4262, 0.9327], ["H", "8f", 0.1522, 0.3026, 0.1875], ["H", "8f", 0.169, 0.403, 0.0829], ["H", "8f", 0.2287, 0.1418, 0.1516], ["H", "8f", 0.2329, 0.428, 0.3942], ["Cd", "4e", 0, 0.6966, 0.25], ["C", "8f", 0.183, 0.4076, 0.6505], ["C", "8f", 0.2045, 0.3072, 0.5221], ["C", "8f", 0.2258, -0.0032, 0.3986], ["O", "4e", 0, 0.9746, 0.25], ["O", "8f", 0.0256, 0.314, 0.5247], ["O", "8f", 0.0929, 0.5008, 0.6852], ["O", "8f", 0.1974, 0.2504, 0.656], ["O", "8f", 0.2109, 0.1862, 0.1914], ["O", "8f", 0.2446, 0.0399, 0.0878]], "relaxed_in": "r²SCAN+rVV10", "starting_structure": "a measured one from the Crystallography Open Database"}, "ground_state": {"method": "r²SCAN+rVV10", "program": "dft", "energy_above_hull_meV_per_atom": 83, "magnetic_order": "none"}, "notes_on_the_results": {"notes": ["Electrons, whose edge lies at the zone-boundary point k = (0.5, 0.5, −0.5): 4.31 mₑ along b, 8.36 along a and over 5800 normal to the ab plane, with a harmonic mean of 8.52. Their density-of-states mass, with all bands and valleys, is 7.65 mₑ. At the edge's own wavevector, the next band lies 0.21 eV higher. Among the states within 0.1 eV of the edge, that vertical distance falls to zero.", "The valence band comes within 0.02 eV of its top at the zone-boundary point k = (0.5, 0.5, −0.5) too.", "Holes, whose edge lies at a point near k = (0.43, 0.07, −0.52): 9.98 mₑ along a, 93 along b and 320 normal to the ab plane, with a harmonic mean of 26.3. Their band comes within 0.02 eV of that edge at the zone-boundary point k = (0.5, 0.5, −0.5), where the gap counts as direct. Their density-of-states mass, with all bands and valleys, is 20.7 mₑ. At the edge's own wavevector, the next band lies 0.01 eV lower. Among the states within 0.1 eV of the edge, that vertical distance falls to zero.", "HSE06 puts the valence top near k = (0, 0.4, 0), so the holes' masses may differ from these.", "The remaining notes are on the crystal's structure and ground state.", "Its volume ends 7% smaller than in the measured structure from which it began. The calculation leaves out thermal and zero-point expansion."], "on_the_method": {"known_error": "We have no test on bands as narrow as its electrons' and holes', whose masses depend strongly on the functional, and whose real carriers often hop as small polarons."}}, "run_times": {"this_property": ["r²SCAN+rVV10 single point with band energies, 5 runs (72 atoms, 21 k-points): from 9 s (bands at 1 k-point) to 2.4 min (bands at 320 k-points) on 16 vCPUs (AMD EPYC), summing to 6.6 min.", "BoltzTraP2, band interpolation and Boltzmann transport (72 atoms, 12 bands, 194 irreducible k-points): 4 s on 4 vCPUs (AMD EPYC).", "Together these used 1.8 vCPU-hours."]}}